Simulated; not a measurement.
{"formula": "SrIn2O4", "space_group": "Pnma", "property": "dielectric response", "method": {"name": "r²SCAN perturbation theory, at 0 K", "program": "dft", "known_error": "In our tests against measurements, in r²SCAN, electronic permittivities of main-group and closed-shell compounds were typically 4% too high (65 crystals), and static ones under 20 were 4% off (85, mostly measured at room temperature)."}, "notes": ["The indices and the reflectance, at normal incidence, hold well below the gap and above the vibrations, and the polarisability is by Clausius and Mossotti's relation. A single permittivity is a mean over directions, and the single index and the reflectance follow from the mean electronic permittivity. The principal indices are listed lowest first, and the birefringence is their spread.", "Tensors have x along a and y in the plane of a and b, and a Born tensor is that of the atom at its site's listed position, with a row for each direction of the field. An element's sites are numbered in the structure's order.", "The listed frequencies are harmonic, at Γ and transverse, with each degenerate set given once. Stability away from Γ wasn't calculated.", "The remaining notes are on the crystal's structure and ground state.", "The gap in r²SCAN is typically 20 to 30% too narrow, by our tests."], "values": {"static_permittivity": 13.3, "electronic_permittivity": 4.19, "ionic_permittivity": 9.09, "refractive_index": 2.05, "principal_refractive_indices": [2.027, 2.038, 2.073], "birefringence": 0.047, "reflectance_below_the_gap": 0.118, "electronic_polarisability_Å3_per_formula_unit": 11.4, "static_permittivity_tensor": [[14.5, 0, 0], [0, 12.9, 0], [0, 0, 12.5]], "electronic_permittivity_tensor": [[4.11, 0, 0], [0, 4.3, 0], [0, 0, 4.15]], "born_charges_e": [{"site": "Sr", "mean": 2.51, "tensor": [[2.65, 0, -0.01], [0, 2.4, 0], [0.07, 0, 2.47]]}, {"site": "In1", "mean": 3.29, "tensor": [[3.04, 0, -0.1], [0, 3.47, 0], [-0.02, 0, 3.36]]}, {"site": "In2", "mean": 3.26, "tensor": [[3.15, 0, -0.26], [0, 3.51, 0], [-0.15, 0, 3.12]]}, {"site": "O1", "mean": -2.22, "tensor": [[-2.15, 0, -0.1], [0, -2.38, 0], [-0.01, 0, -2.13]]}, {"site": "O2", "mean": -2.32, "tensor": [[-2.58, 0, -0.1], [0, -2.42, 0], [-0.05, 0, -1.95]]}, {"site": "O3", "mean": -2.26, "tensor": [[-2.08, 0, 0.06], [0, -2.42, 0], [0.03, 0, -2.29]]}, {"site": "O4", "mean": -2.26, "tensor": [[-2.03, 0, 0.28], [0, -2.15, 0], [0.3, 0, -2.59]]}], "infrared_active_frequencies_cm-1": [82, 87, 95, 104, 115, 121, 154, 157, 177, 181, 211, 215, 240, 249, 298, 302, 310, 316, 330, 332, 333, 397, 404, 414, 433, 437, 482, 497, 537, 552, 582, 583], "permittivity_that_each_adds": [0.03, 0.08, 0.0, 0.13, 0.07, 0.0, 0.01, 0.2, 0.38, 0.9, 0.01, 0.01, 0.79, 0.0, 0.05, 0.04, 1.69, 2.37, 0.22, 1.27, 0.03, 0.08, 0.03, 0.14, 0.36, 0.15, 0.0, 0.02, 0.0, 0.0, 0.0, 0.02], "other_optical_frequencies_cm-1": [71, 81, 84, 90, 99, 104, 106, 106, 112, 118, 119, 124, 128, 142, 160, 188, 192, 203, 203, 221, 229, 235, 259, 298, 313, 315, 322, 322, 338, 346, 347, 353, 354, 375, 376, 384, 385, 410, 413, 423, 426, 428, 470, 476, 527, 529, 548, 597, 604], "highest_polar_longitudinal_frequency_cm-1": 607}, "measured": ["Measured: static permittivity 11.2 (polycrystal, infrared reflectivity).", "Measured: static permittivity 12.3 (polycrystal, 96.5% dense, microwave dielectric measurement)."], "structure": {"cell": {"a": 9.85, "b": 3.276, "c": 11.531}, "sites": [["Sr", "4c", 0.2442, 0.25, 0.1526], ["In", "4c", 0.0695, 0.25, 0.3887], ["In", "4c", 0.0812, 0.25, 0.8939], ["O", "4c", 0.0805, 0.25, 0.5745], ["O", "4c", 0.2933, 0.25, 0.8334], ["O", "4c", 0.3792, 0.25, 0.5211], ["O", "4c", 0.4774, 0.25, 0.2828]], "relaxed_in": "r²SCAN", "starting_structure": "a measured one from the Crystallography Open Database"}, "ground_state": {"method": "r²SCAN", "program": "dft", "energy_above_hull_meV_per_atom": 0, "magnetic_order": "none"}, "notes_on_the_results": {"notes": ["Of the 9.09 that the ions add to the mean permittivity, 2.37 comes from the vibration at 316 cm⁻¹ (kinetic energy 87% O and 10% In), 1.69 from that at 310 cm⁻¹ (79% O and 20% In) and 1.27 from that at 332 cm⁻¹ (88% O and 12% In). The lowest vibration that adds 0.1 or more is at 104 cm⁻¹ (60% In, 28% Sr and 12% O), and adds 0.13. The polar vibrations' mean frequency, weighted by what each adds and taken over inverse squares, is 245 cm⁻¹.", "The lowest optical vibration's kinetic energy is 68% In and 22% Sr, and the highest one's 95% O.", "The structure's symmetry forbids piezoelectricity."]}, "run_times": {"this_property": ["r²SCAN DFPT Γ-point phonons, permittivity and Born charges with their ground state (28 atoms, 48 k-points, 160-point k-mesh for the field's response in a reduced basis): 19 min on 16 vCPUs (Intel Xeon)."]}}